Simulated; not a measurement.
{"material": "amorphous Ge₂₈Sb₅Se₄₃Te₂₄", "family": "infrared chalcogenide glasses", "design": {"base": "Se", "second": "Te", "second_percent": 24, "third": "Ge", "third_percent": 28, "fourth": "Sb", "fourth_percent": 5}, "nominal_atomic_percent": {"Ge": 28.0, "Sb": 5.0, "Se": 43.0, "Te": 24.0}, "method": "One cell of this glass, which learned potentials quenched from the melt and DFT then relaxed. One cell's values scatter about the glass's. The melts were cooled under a load, which was chosen to bring six trial glasses near their measured densities. So fast a quench leaves more disorder than a real glass has, and the composition may really crystallise or unmix. VASP then calculated the cells in r²SCAN+rVV10 at one k-point, without spin. A learned potential proposes how the ions follow a strain or a field, and directions in which it slides are pinned. That can leave one cell's modulus a fifth too high. The moduli are Voigt's averages, an upper bound. Neighbours are counted within 0.4 Å of the sum of their covalent radii but not across four-membered rings, and their means are over the atoms. The mean bond length averages each kind of bond's median. The formation energy is from the elements' crystals and molecules, with no correction. The electrons' responses are plain r²SCAN's. The spectrum is of independent electrons on a finer mesh, with the empty bands raised by HSE06's shift. Tauc's line is fitted where α is 100,000 to 400,000 per cm. The index is at 1550 nm, from that spectrum alone. The index leaves out the defects' absorption, below the Tauc gap or under 0.25 eV in r²SCAN. A nearly gapless cell's index can be a fifth from the others'.", "check_against_measurements": {"summary": "Against measurements on chalcogenide films and glasses, this method's mean error, and its root-mean-square error in a change, were: density 3% low and 4% (32 cases, and 1 with no value); Young's modulus 14% low and 20% (32 cases); index 7% high and 11% (18 cases); dielectric constant κ 4% high and 24% (8 cases, and 2 with no value); Tauc gap 22% low and 29% (27 cases). Over amorphous materials of all sorts, they were 1% high and 2% for 50 bond lengths, and 1% high and 13% for 53 coordination numbers. Between like materials the Tauc gap did no better than predicting no change. There were too few cases to judge dielectric constant κ. No formation energy or thermal conductivity was compared.", "properties": {"density": {"bar": "met", "least_change_taken_as_resolved": "10%"}, "Young's modulus": {"bar": "missed, with an error in a change of 20%, against a bar of 13% and 44% for predicting no change", "least_change_taken_as_resolved": "22%"}, "refractive index": {"bar": "missed, with an error in a change of 11%, against a bar of 3.5% and 22% for predicting no change", "least_change_taken_as_resolved": "13%"}, "mean bond length": {"bar": "missed, with an error in a change of 2.7% among films, against a bar of 2% and 22% for predicting no change", "least_change_taken_as_resolved": "4%"}, "mean coordination number": {"bar": "missed, with an error in a change of 13% (15% among films), against a bar of 10% and 69% for predicting no change", "least_change_taken_as_resolved": "17%"}}, "failed": {"Tauc gap, between like materials": "an error in a change of 29%, against a bar of 9% and 24% for predicting no change"}}, "atoms_in_the_cell": {"Ge": 28, "Sb": 6, "Se": 43, "Te": 24}, "density_g_per_cm3": 4.906, "youngs_modulus_gpa": 21.338, "mean_coordination": 2.574, "mean_bond_length_angstrom": 2.511, "formation_energy_ev_per_atom": -0.108, "bulk_modulus_gpa": 15.206, "shear_modulus_gpa": 8.427, "failures": [], "structure_from_the_learned_potential": {"cubic_cell_side_angstrom": 14.523, "positions_angstrom": {"Ge": [[12.193, 13.421, 1.024], [13.399, 0.093, 6.742], [4.97, 6.021, 10.29], [14.271, 4.168, 6.982], [6.423, 0.171, 3.456], [7.804, 11.864, 4.4], [2.068, 4.134, 0.119], [13.889, 2.285, 1.749], [1.03, 12.404, 4.996], [9.74, 1.842, 1.289], [4.474, 0.95, 6.642], [9.494, 8.699, 3.487], [3.637, 6.938, 1.618], [3.358, 12.575, 13.563], [2.189, 10.552, 1.96], [6.408, 0.261, 14.131], [14.4, 9.496, 7.201], [11.979, 2.974, 9.67], [7.7, 11.119, 8.81], [7.013, 7.353, 5.894], [1.862, 4.205, 10.837], [10.63, 7.839, 0.174], [3.719, 1.546, 12.359], [13.187, 11.812, 4.492], [11.234, 5.118, 11.742], [9.727, 13.907, 12.857], [9.445, 4.142, 7.387], [5.873, 4.418, 7.015]], "Sb": [[7.863, 6.81, 12.033], [4.085, 11.424, 10.445], [2.707, 8.64, 5.081], [10.664, 11.49, 10.054], [11.096, 4.008, 2.489], [2.09, 1.529, 7.786]], "Se": [[12.544, 9.86, 5.726], [14.169, 0.165, 0.726], [12.617, 2.355, 7.173], [11.566, 12.479, 13.413], [11.826, 13.618, 5.275], [7.943, 12.984, 14.119], [0.883, 0.261, 5.361], [1.619, 6.438, 0.446], [2.828, 12.337, 3.454], [13.147, 9.162, 9.224], [4.168, 14.369, 0.459], [7.674, 5.676, 7.945], [11.242, 5.753, 7.737], [7.158, 1.723, 1.556], [8.464, 10.306, 10.908], [1.397, 11.547, 14.457], [9.892, 11.045, 3.625], [12.281, 8.734, 13.258], [1.839, 3.524, 6.109], [5.739, 8.225, 10.687], [0.777, 3.284, 12.786], [4.372, 3.629, 14.377], [6.644, 4.62, 11.204], [9.49, 13.84, 10.491], [6.223, 2.18, 7.736], [12.677, 2.38, 3.759], [5.138, 11.237, 12.83], [11.405, 7.746, 2.431], [9.979, 6.822, 10.482], [9.41, 7.673, 5.576], [1.209, 7.535, 6.857], [3.05, 6.054, 11.674], [4.132, 9.275, 1.396], [4.833, 13.197, 7.255], [12.887, 11.387, 2.135], [1.67, 2.775, 2.027], [9.758, 11.301, 7.629], [4.397, 1.182, 4.248], [4.143, 5.738, 8.01], [6.184, 1.244, 12.04], [12.79, 3.931, 0.483], [10.344, 14.241, 2.22], [3.499, 2.707, 9.968]], "Te": [[6.392, 4.714, 4.406], [10.029, 1.905, 13.22], [3.423, 6.024, 4.072], [7.332, 8.508, 2.011], [14.4, 10.501, 11.008], [2.285, 9.246, 10.819], [8.205, 14.3, 5.29], [0.589, 8.989, 3.214], [14.45, 5.221, 9.394], [6.652, 13.529, 9.14], [13.355, 0.955, 10.817], [1.772, 11.299, 7.24], [9.736, 5.44, 14.087], [13.58, 13.392, 9.048], [6.169, 12.328, 2.413], [9.493, 2.096, 8.976], [8.874, 3.332, 4.942], [8.729, 9.577, 14.438], [12.655, 5.747, 5.626], [5.732, 5.797, 0.539], [2.408, 13.607, 11.355], [5.999, 9.314, 7.942], [13.394, 6.551, 12.535], [6.017, 10.145, 5.224]]}}, "structure_relaxed_by_dft": {"cubic_cell_side_angstrom": 14.614, "positions_angstrom": {"Ge": [[12.108, 13.607, 1.13], [13.658, 0.141, 6.671], [5.001, 6.004, 10.427], [14.469, 4.185, 7.184], [6.88, 0.446, 3.816], [7.77, 11.815, 4.433], [1.985, 4.198, 0.208], [13.72, 2.532, 1.778], [1.154, 12.516, 4.897], [9.757, 1.908, 0.925], [4.497, 0.88, 6.841], [9.549, 8.639, 3.536], [3.549, 7.021, 1.595], [3.479, 12.8, 13.702], [2.349, 10.744, 1.968], [6.625, 0.511, 13.896], [14.485, 9.534, 7.079], [12.02, 2.805, 9.629], [7.632, 11.045, 8.923], [7.047, 7.277, 5.994], [1.83, 4.132, 11.062], [10.836, 8.027, 0.215], [3.803, 1.495, 12.276], [13.372, 11.989, 4.425], [10.913, 5.532, 11.464], [10.012, 13.996, 12.721], [9.489, 3.841, 7.227], [5.911, 4.303, 7.184]], "Sb": [[7.779, 7.45, 12.096], [4.015, 11.26, 10.662], [2.732, 8.729, 4.91], [10.483, 10.826, 10.553], [10.777, 4.136, 2.193], [2.107, 1.501, 7.905]], "Se": [[12.646, 10.05, 5.66], [14.068, 0.321, 0.956], [12.787, 2.39, 7.196], [11.691, 12.527, 13.62], [12.044, 13.813, 5.2], [8.032, 13.24, 13.822], [1.073, 0.284, 5.332], [1.539, 6.532, 0.385], [3.134, 12.394, 3.54], [13.354, 9.05, 9.136], [4.485, 14.595, 0.349], [7.832, 5.432, 8.005], [11.189, 5.507, 7.837], [7.362, 2.181, 0.823], [7.959, 10.537, 11.252], [1.504, 11.912, 0.082], [9.926, 10.946, 3.983], [12.63, 8.787, 13.492], [1.912, 3.517, 6.231], [5.552, 8.3, 10.714], [0.805, 3.14, 12.999], [4.314, 3.658, 0.333], [6.867, 4.981, 11.453], [10.062, 13.478, 10.418], [6.221, 2.082, 7.979], [12.392, 2.714, 3.709], [5.111, 11.257, 13.038], [11.518, 7.749, 2.503], [9.789, 7.526, 10.446], [9.435, 7.39, 5.512], [1.168, 7.561, 6.612], [3.156, 5.889, 11.926], [4.222, 9.328, 1.488], [4.666, 13.256, 7.701], [12.832, 11.55, 2.135], [1.417, 2.971, 2.163], [9.823, 10.781, 8.033], [4.501, 1.016, 4.53], [4.216, 5.698, 8.14], [6.198, 1.381, 11.754], [12.708, 4.167, 0.391], [10.154, 14.467, 2.137], [3.465, 2.738, 9.999]], "Te": [[6.29, 4.592, 4.546], [10.703, 1.827, 13.099], [3.271, 6.051, 4.017], [7.561, 8.565, 1.849], [14.419, 10.605, 10.847], [2.09, 9.257, 11.425], [8.176, 13.848, 5.894], [0.604, 9.229, 3.058], [0.04, 5.287, 9.564], [6.561, 13.399, 9.422], [13.536, 0.851, 10.76], [1.766, 11.29, 7.145], [9.723, 5.783, 13.975], [14.028, 13.477, 8.937], [6.416, 12.647, 2.418], [9.657, 1.745, 8.772], [8.612, 2.986, 4.829], [9.17, 10.026, 0.165], [12.927, 6.019, 6.085], [5.62, 5.871, 0.485], [2.506, 13.659, 11.418], [5.94, 9.286, 7.905], [13.261, 6.658, 12.206], [6.038, 9.967, 5.136]]}}, "run_times": ["melt and quench on a learned NEP in LAMMPS, and an anneal on PET-MAD-S 1.6, 6 runs (99 to 101 atoms): 776 to 951 s each on 4 vCPUs (AMD EPYC).", "r²SCAN+rVV10 relaxation in VASP, 6 runs (99 to 101 atoms): 464 to 2,030 s each on 16 vCPUs (AMD EPYC, Intel Xeon).", "r²SCAN response to a field in VASP, 4 runs (99 to 101 atoms): 1,274 to 2,833 s each on 16 vCPUs (AMD EPYC, Intel Xeon).", "r²SCAN+rVV10 force constants in VASP, 4 runs (99 to 101 atoms): 488 to 837 s each on 16 vCPUs (AMD EPYC).", "r²SCAN+rVV10 elastic constants in VASP, 6 runs (99 to 101 atoms): 639 to 1,418 s each on 16 vCPUs (AMD EPYC, Intel Xeon).", "HSE06 levels in VASP, 4 runs (99 to 101 atoms): 141 to 250 s each on 16 vCPUs (AMD EPYC, Intel Xeon).", "r²SCAN optical spectrum in VASP, 4 runs (99 to 101 atoms): 428 to 678 s each on 16 vCPUs (AMD EPYC, Intel Xeon)."]}